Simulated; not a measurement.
{"subject": "A step of wet etching: the Si–N bond of Si(NH₂)F₂–N(SiH₃)₂, attacked in water by H₃O⁺ (hydrolysis), with 3 further water molecules", "context": "The cluster is a free molecule that stands for one site of silicon nitride, with no lattice to hold it. The etchant is met in acid baths. Clusters and etchants are crossed systematically, so this needn't be a workable etch, and one step's rate isn't a film's etch rate.", "cluster_smiles": "N[Si:1](F)(F)[N:2]([SiH3])[SiH3]", "etchant_smiles": "[OH3+:3]", "numbered_atoms": "1 is the centre, 2 leaves it, and 3 or an atom like it attacks. Protons on N, O, S and halogens are free to move, so the names are of the starting forms.", "total_charge": 1, "method": {"search": "A learned potential (OrbMol-v2), with a correction for the solvent that we fitted to DFT, searched at random for the complexes, intermediates and saddles, with protons passing directly or by way of the other molecules. It kept only paths on which the named etchant breaks the named bond, though a water may bind the centre too, and which leave the cluster's other bonds whole. So an attack by another of the molecules, on another bond or on a capping group may be faster. Most of that search ran on a quicker network that we taught to copy the potential, which then refined the lowest. All structures are closed shells, so no path by way of radicals, or of the solid's own electrons and holes, was searched.", "structures_and_vibrations": "B3LYP-D4 in PySCF, in a C-PCM continuum of water with SMD's radii (but at least 2 Å for metals), then converged the lowest candidates, followed each saddle downhill to both its ends by relaxations in short steps, and gave the vibrations, by differences of its forces. Its basis is def2-SVP on H to F, and def2-TZVP on heavier atoms without the main groups' f functions, with diffuse functions on N, chalcogens and halogens. Every structure, vibration and energy here is from DFT or beyond. ", "energies": "Final energies are single points by PySCF, in the def2-TZVPD basis with density fitting, in SMD's continuum of water at 25 °C, with SMD18's radii for Br and I and at least 2 Å for each metal. Elements past Kr have def2's scalar-relativistic core potentials, and there is no other relativity, no spin–orbit coupling and no counterpoise correction. The second continuum is C-PCM, with 1.2 times the van der Waals radii (1.32 Å for H, and at least 2.4 Å for metals) and no surface tensions. The values in a vacuum are on the same structures. There most ions with two or more negative charges don't bind their last electrons, which only the basis holds in. CCSD(T) is a composite estimate of its basis limit in a vacuum, with ωB97M-V's solvation energy added: Hartree–Fock in quadruple zeta, MP2's correlation extrapolated from triple and quadruple zeta (both by PySCF), and Psi4's DLPNO-CCSD(T) less its local MP2 in triple zeta, with its normal cut-offs, but for a tight one on pairs and looser ones on triples. The bases are jun-cc-pV(n+d)Z for H, B to F and Al to Cl, cc-pwCVnZ for the d block, and aug-cc-pwCVnZ less its highest diffuse shell for the heavier p block, with core potentials from Cu on. The d block's outer cores and the heavier p block's d shells are correlated, and other cores are frozen. On 14 small reactions of ours, the local approximation was 0.014 eV (0.6% of their mean size) from canonical CCSD(T) on average, and at most 0.04 eV (3%), and bound every complex a little too weakly.", "charges_and_bond_orders": "Charges, Wiberg's bond orders (both in intrinsic atomic orbitals) and frontier levels are ωB97M-V's in SMD. Atoms are numbered by their lines in that point's own structure, and angles are in degrees.", "free_energies": "A free energy adds to each method's energy the zero-point and thermal terms of a rigid rotor and harmonic oscillator, with Grimme's free-rotor entropy for soft modes, at 1 mol/L. Each state is the lowest arrangement that was found for it, with no symmetry number or entropy of conformers, so values are for one bond. Changes of conformer and of hydrogen bonds, the moves of protons away from an intermediate's centre or within the reactants' and products' complexes, and a metal's uptake of water are all taken to be fast.", "barriers_and_rates": "The barrier is the largest rise in free energy along the path, from the separate reactants, their complex, or any intermediate that is reached before that rise's top. B3LYP-D4, with estimated thermal terms, judges which minima off the path are so reached. But where such a minimum seemed deep enough to raise the barrier, and its way in lay within about 30 kJ/mol of that top, ωB97M-V at 25 °C settles it for all methods. Every method's barrier is along the path that is lowest by ωB97M-V, which needn't be its own lowest. Rates are Eyring's, with no tunnelling or recrossing. The continuum is that of pure water at 25 °C at every temperature, which is a rough stand-in for a hot or concentrated bath, and its own entropy is counted in the energy. Bringing molecules together costs a gas's entropy here, so a barrier from the separate reactants probably grows too fast with temperature, by roughly 15 kJ/mol in 100 K, and these rates give no reliable activation energy."}, "known_errors": "These calculations missed their check against measurements, in every method. On 31 measured rates of molecules in water, ωB97M-V's barriers are 13 kJ/mol (17%) off on average, which is over a hundredfold in rate. It orders 49 of 53 clearly different pairs of molecules' rates rightly, but its differences are about as far off as the measured ones are large. Against 19 etch rates of Si, Ge and their compounds, each taken as one site's barrier, it's 27 kJ/mol (30%) off, and orders only 16 of 21 clear pairs rightly, so it doesn't predict selectivities. Its 22 activation energies are 30 kJ/mol (51%) too low on average. No molecule tested an oxidation, fluoride's attack on Si, or any bond of Si or Ge but Si–O, and nothing tested HfO₂, ZrO₂, a low-k film or any III–V compound but AlN. For Si–N bonds, ωB97M-V's barriers are 38 kJ/mol (40%) too low on average against six etch rates of silicon nitride, and they wrongly make it faster than silica in dilute HF. Water's own path also runs in such a bath, so a barrier above water's doesn't mean that this etchant slows the step. In our own tests, three new searches in place of the one, with an earlier and less thorough way of following them up, moved 102 barriers by 4 kJ/mol (6%) on average, 13 of them by over 10, and by at most 26. Converging and vibrating the structures again in a triple-zeta basis on every atom moved 21 smaller cases' barriers by 1.2 kJ/mol (1.4%) on average, and by at most 4. The forces leave out the grid's response. Adding it, on a finer grid, moved 34 structures' free energies by 0.3 kJ/mol on average (0.4% of a typical barrier), and by at most 3.", "separate_reactants": {"about": "The zero of every level is the cluster alone at 1 mol/L, and the etchant together with its waters at 1 mol/L, each in the continuum.", "cluster": {"centre": "Si2", "centre's_charge": 1.95, "centre's_neighbours": [{"atoms": "Si2–N5", "group": "N(Si)(Si), which leaves", "length_ang": 1.698, "bond_order": 0.79, "charge": -1.35, "hydrogen_bonds_accepted": 0}, {"atoms": "Si2–N1", "group": "NH₂", "length_ang": 1.677, "bond_order": 0.87, "charge": -1.05, "hydrogen_bonds_accepted": 0, "angle_from_the_leaving_atom": 112}, {"atoms": "Si2–F3", "group": "F", "length_ang": 1.615, "bond_order": 0.62, "charge": -0.58, "hydrogen_bonds_accepted": 0, "angle_from_the_leaving_atom": 108}, {"atoms": "Si2–F4", "group": "F", "length_ang": 1.611, "bond_order": 0.63, "charge": -0.58, "hydrogen_bonds_accepted": 0, "angle_from_the_leaving_atom": 113}], "highest_filled_eV": -10.214, "lowest_empty_eV": 0.811}, "etchant_with_its_waters": {"molecules": "H₃O⁺ + 3 H₂O", "highest_filled_eV": -12.24, "imaginary_modes_counted_as_real_per_cm": ["30i"]}}, "mechanism": "associative: the centre takes a new group, and the bond breaks afterwards", "lowest_path_found": [{"point": "the reactants' complex", "molecules": "Si₃H₉N₂F₂⁺ + 4 H₂O", "free_energy_at_25_C_kJ_per_mol": {"ωB97M-V": 29.9, "PBE0-D3(BJ)": 22.4, "r²SCAN-D4": 26.7, "LC-ωPBE-D3(BJ)": 27.9, "ωB97M-V in C-PCM": 28.6}, "energy_without_thermal_terms_by_ωB97M-V_kJ_per_mol": -36.4, "centre": "Si2", "centre's_charge": 2.01, "centre's_neighbours": [{"atoms": "Si2–N5", "group": "N(Si)(Si), which leaves", "length_ang": 1.672, "bond_order": 0.86, "charge": -1.34, "hydrogen_bonds_accepted": 0}, {"atoms": "Si2–N1", "group": "NH₃", "length_ang": 1.775, "bond_order": 0.62, "charge": -0.85, "hydrogen_bonds_accepted": 0, "angle_from_the_leaving_atom": 113}, {"atoms": "Si2–F3", "group": "F", "length_ang": 1.591, "bond_order": 0.67, "charge": -0.56, "hydrogen_bonds_accepted": 0, "angle_from_the_leaving_atom": 112}, {"atoms": "Si2–F4", "group": "F", "length_ang": 1.59, "bond_order": 0.67, "charge": -0.56, "hydrogen_bonds_accepted": 0, "angle_from_the_leaving_atom": 114}], "imaginary_modes_counted_as_real_per_cm": ["23i"]}, {"point": "saddle 1", "what": "Between the two ends of its descents, Si2–O8 forms.", "unstable_mode_per_cm": "44i", "that_mode_mostly_changes": ["Si2–O8"], "free_energy_at_25_C_kJ_per_mol": {"ωB97M-V": 35.9, "PBE0-D3(BJ)": 37.4, "r²SCAN-D4": 37.1, "LC-ωPBE-D3(BJ)": 38.6, "ωB97M-V in C-PCM": 30.9}, "energy_without_thermal_terms_by_ωB97M-V_kJ_per_mol": -37.1, "centre": "Si2", "centre's_charge": 1.99, "centre's_neighbours": [{"atoms": "Si2–N5", "group": "N(Si)(Si), which leaves", "length_ang": 1.675, "bond_order": 0.86, "charge": -1.33, "hydrogen_bonds_accepted": 0}, {"atoms": "Si2–N1", "group": "NH₃", "length_ang": 1.796, "bond_order": 0.6, "charge": -0.82, "hydrogen_bonds_accepted": 0, "angle_from_the_leaving_atom": 118}, {"atoms": "Si2–F3", "group": "F", "length_ang": 1.608, "bond_order": 0.63, "charge": -0.57, "hydrogen_bonds_accepted": 0, "angle_from_the_leaving_atom": 108}, {"atoms": "Si2–F4", "group": "F", "length_ang": 1.589, "bond_order": 0.67, "charge": -0.55, "hydrogen_bonds_accepted": 0, "angle_from_the_leaving_atom": 118}, {"atoms": "Si2–O8", "group": "OH₂", "length_ang": 2.64, "bond_order": 0.09, "charge": -0.77, "hydrogen_bonds_accepted": 0, "angle_from_the_leaving_atom": 82}]}, {"point": "intermediate 1", "what": "an adduct", "molecules": "Si₃H₁₁N₂OF₂⁺ + 3 H₂O", "free_energy_at_25_C_kJ_per_mol": {"ωB97M-V": -1.1, "PBE0-D3(BJ)": -2.1, "r²SCAN-D4": -9.3, "LC-ωPBE-D3(BJ)": -2.8, "ωB97M-V in C-PCM": -3.0}, "energy_without_thermal_terms_by_ωB97M-V_kJ_per_mol": -76.3, "centre": "Si2", "centre's_charge": 1.93, "centre's_neighbours": [{"atoms": "Si2–N5", "group": "N(Si)(Si), which leaves", "length_ang": 1.721, "bond_order": 0.79, "charge": -1.32, "hydrogen_bonds_accepted": 0}, {"atoms": "Si2–N1", "group": "NH₃", "length_ang": 1.872, "bond_order": 0.52, "charge": -0.78, "hydrogen_bonds_accepted": 0, "angle_from_the_leaving_atom": 118}, {"atoms": "Si2–F3", "group": "F", "length_ang": 1.686, "bond_order": 0.51, "charge": -0.62, "hydrogen_bonds_accepted": 0, "angle_from_the_leaving_atom": 95}, {"atoms": "Si2–F4", "group": "F", "length_ang": 1.686, "bond_order": 0.51, "charge": -0.62, "hydrogen_bonds_accepted": 0, "angle_from_the_leaving_atom": 95}, {"atoms": "Si2–O11", "group": "OH₂", "length_ang": 1.707, "bond_order": 0.61, "charge": -0.73, "hydrogen_bonds_accepted": 0, "angle_from_the_leaving_atom": 124}]}, {"point": "saddle 2", "what": "Between the two ends of its descents, H28 moves from O9 to O11.", "unstable_mode_per_cm": "214i", "that_mode_mostly_changes": ["O11–H28", "O9–H28"], "free_energy_at_25_C_kJ_per_mol": {"ωB97M-V": -3.6, "PBE0-D3(BJ)": -5.2, "r²SCAN-D4": -12.9, "LC-ωPBE-D3(BJ)": -5.9, "ωB97M-V in C-PCM": -3.8}, "energy_without_thermal_terms_by_ωB97M-V_kJ_per_mol": -73.7, "note": "By ωB97M-V, with the thermal terms, it lies under a neighbouring minimum, and so is no barrier from that side.", "centre": "Si2", "centre's_charge": 1.93, "centre's_neighbours": [{"atoms": "Si2–N5", "group": "N(Si)(Si), which leaves", "length_ang": 1.722, "bond_order": 0.78, "charge": -1.32, "hydrogen_bonds_accepted": 0}, {"atoms": "Si2–N1", "group": "NH₃", "length_ang": 1.874, "bond_order": 0.52, "charge": -0.78, "hydrogen_bonds_accepted": 0, "angle_from_the_leaving_atom": 118}, {"atoms": "Si2–F3", "group": "F", "length_ang": 1.687, "bond_order": 0.51, "charge": -0.62, "hydrogen_bonds_accepted": 0, "angle_from_the_leaving_atom": 95}, {"atoms": "Si2–F4", "group": "F", "length_ang": 1.689, "bond_order": 0.51, "charge": -0.62, "hydrogen_bonds_accepted": 0, "angle_from_the_leaving_atom": 95}, {"atoms": "Si2–O9", "group": "OH₂", "length_ang": 1.701, "bond_order": 0.62, "charge": -0.74, "hydrogen_bonds_accepted": 0, "angle_from_the_leaving_atom": 124}], "other_changing_bonds": [{"atoms": "O9–H28", "length_ang": 1.132, "bond_order": 0.48}, {"atoms": "O11–H28", "length_ang": 1.293, "bond_order": 0.34}]}, {"point": "intermediate 2", "what": "an adduct", "molecules": "Si₃H₁₀N₂OF₂ + H₃O⁺ + 2 H₂O", "free_energy_at_25_C_kJ_per_mol": {"ωB97M-V": -1.7, "PBE0-D3(BJ)": -2.3, "r²SCAN-D4": -7.6, "LC-ωPBE-D3(BJ)": -1.4, "ωB97M-V in C-PCM": 4.4}, "energy_without_thermal_terms_by_ωB97M-V_kJ_per_mol": -86.7, "centre": "Si2", "centre's_charge": 1.91, "centre's_neighbours": [{"atoms": "Si2–N5", "group": "N(Si)(Si), which leaves", "length_ang": 1.728, "bond_order": 0.78, "charge": -1.32, "hydrogen_bonds_accepted": 0}, {"atoms": "Si2–N1", "group": "NH₃", "length_ang": 1.867, "bond_order": 0.52, "charge": -0.78, "hydrogen_bonds_accepted": 0, "angle_from_the_leaving_atom": 119}, {"atoms": "Si2–F3", "group": "F", "length_ang": 1.716, "bond_order": 0.47, "charge": -0.61, "hydrogen_bonds_accepted": 1, "angle_from_the_leaving_atom": 93}, {"atoms": "Si2–F4", "group": "F", "length_ang": 1.703, "bond_order": 0.49, "charge": -0.62, "hydrogen_bonds_accepted": 0, "angle_from_the_leaving_atom": 93}, {"atoms": "Si2–O10", "group": "OH", "length_ang": 1.683, "bond_order": 0.69, "charge": -0.84, "hydrogen_bonds_accepted": 1, "angle_from_the_leaving_atom": 126}]}, {"point": "saddle 3", "what": "Between the two ends of its descents, H24 moves from O9 to N5.", "unstable_mode_per_cm": "1022i", "that_mode_mostly_changes": ["O9–H24", "N5–H24"], "free_energy_at_25_C_kJ_per_mol": {"ωB97M-V": 18.9, "PBE0-D3(BJ)": 13.1, "r²SCAN-D4": 7.9, "LC-ωPBE-D3(BJ)": 11.8, "ωB97M-V in C-PCM": 26.9}, "energy_without_thermal_terms_by_ωB97M-V_kJ_per_mol": -52.7, "centre": "Si2", "centre's_charge": 1.92, "centre's_neighbours": [{"atoms": "Si2–N5", "group": "NH(Si)(Si), which leaves", "length_ang": 1.808, "bond_order": 0.61, "charge": -1.21, "hydrogen_bonds_accepted": 0}, {"atoms": "Si2–N1", "group": "NH₃", "length_ang": 1.95, "bond_order": 0.46, "charge": -0.76, "hydrogen_bonds_accepted": 0, "angle_from_the_leaving_atom": 93}, {"atoms": "Si2–F3", "group": "F", "length_ang": 1.633, "bond_order": 0.61, "charge": -0.58, "hydrogen_bonds_accepted": 0, "angle_from_the_leaving_atom": 114}, {"atoms": "Si2–F4", "group": "F", "length_ang": 1.682, "bond_order": 0.53, "charge": -0.61, "hydrogen_bonds_accepted": 0, "angle_from_the_leaving_atom": 93}, {"atoms": "Si2–O8", "group": "OH", "length_ang": 1.657, "bond_order": 0.74, "charge": -0.87, "hydrogen_bonds_accepted": 1, "angle_from_the_leaving_atom": 118}], "other_changing_bonds": [{"atoms": "N5–H24", "length_ang": 1.275, "bond_order": 0.45}, {"atoms": "O9–H24", "length_ang": 1.256, "bond_order": 0.39}], "other_imaginary_modes_counted_as_real_per_cm": ["27i"]}, {"point": "intermediate 3", "what": "an adduct", "molecules": "Si₃H₁₁N₂OF₂⁺ + 3 H₂O", "free_energy_at_25_C_kJ_per_mol": {"ωB97M-V": -8.9, "PBE0-D3(BJ)": -5.5, "r²SCAN-D4": -12.3, "LC-ωPBE-D3(BJ)": -9.2, "ωB97M-V in C-PCM": -11.7}, "energy_without_thermal_terms_by_ωB97M-V_kJ_per_mol": -91.0, "centre": "Si2", "centre's_charge": 1.93, "centre's_neighbours": [{"atoms": "Si2–N5", "group": "NH(Si)(Si), which leaves", "length_ang": 1.946, "bond_order": 0.48, "charge": -1.09, "hydrogen_bonds_accepted": 0}, {"atoms": "Si2–N1", "group": "NH₃", "length_ang": 1.914, "bond_order": 0.49, "charge": -0.77, "hydrogen_bonds_accepted": 0, "angle_from_the_leaving_atom": 173}, {"atoms": "Si2–F3", "group": "F", "length_ang": 1.63, "bond_order": 0.59, "charge": -0.58, "hydrogen_bonds_accepted": 0, "angle_from_the_leaving_atom": 88}, {"atoms": "Si2–F4", "group": "F", "length_ang": 1.637, "bond_order": 0.57, "charge": -0.57, "hydrogen_bonds_accepted": 1, "angle_from_the_leaving_atom": 89}, {"atoms": "Si2–O11", "group": "OH", "length_ang": 1.614, "bond_order": 0.82, "charge": -0.92, "hydrogen_bonds_accepted": 0, "angle_from_the_leaving_atom": 97}]}, {"point": "saddle 4", "what": "Between the two ends of its descents, Si2–N5 breaks.", "unstable_mode_per_cm": "80i", "that_mode_mostly_changes": ["Si2–N5"], "free_energy_at_25_C_kJ_per_mol": {"ωB97M-V": 15.5, "PBE0-D3(BJ)": 19.6, "r²SCAN-D4": 10.0, "LC-ωPBE-D3(BJ)": 22.3, "ωB97M-V in C-PCM": 7.2}, "energy_without_thermal_terms_by_ωB97M-V_kJ_per_mol": -55.7, "centre": "Si2", "centre's_charge": 2.03, "centre's_neighbours": [{"atoms": "Si2–N5", "group": "NH(Si)(Si), which leaves", "length_ang": 2.685, "bond_order": 0.12, "charge": -1.16, "hydrogen_bonds_accepted": 0}, {"atoms": "Si2–N1", "group": "NH₃", "length_ang": 1.823, "bond_order": 0.56, "charge": -0.8, "hydrogen_bonds_accepted": 0, "angle_from_the_leaving_atom": 173}, {"atoms": "Si2–F3", "group": "F", "length_ang": 1.586, "bond_order": 0.67, "charge": -0.55, "hydrogen_bonds_accepted": 0, "angle_from_the_leaving_atom": 80}, {"atoms": "Si2–F4", "group": "F", "length_ang": 1.59, "bond_order": 0.66, "charge": -0.56, "hydrogen_bonds_accepted": 0, "angle_from_the_leaving_atom": 76}, {"atoms": "Si2–O10", "group": "OH", "length_ang": 1.586, "bond_order": 0.86, "charge": -0.91, "hydrogen_bonds_accepted": 0, "angle_from_the_leaving_atom": 82}]}, {"point": "the products' complex", "molecules": "SiH₅NO₂F₂ + Si₂H₈N⁺ + 2 H₂O", "free_energy_at_25_C_kJ_per_mol": {"ωB97M-V": -47.2, "PBE0-D3(BJ)": -48.7, "r²SCAN-D4": -52.6, "LC-ωPBE-D3(BJ)": -48.7, "ωB97M-V in C-PCM": -53.9}, "energy_without_thermal_terms_by_ωB97M-V_kJ_per_mol": -126.9, "centre": "Si2", "centre's_charge": 1.97, "centre's_neighbours": [{"atoms": "Si2–N5", "group": "NH₂(Si)(Si), which leaves", "length_ang": 3.973, "bond_order": 0, "charge": -0.96, "hydrogen_bonds_accepted": 0}, {"atoms": "Si2–N1", "group": "NH₃", "length_ang": 1.934, "bond_order": 0.45, "charge": -0.77, "hydrogen_bonds_accepted": 0}, {"atoms": "Si2–F3", "group": "F", "length_ang": 1.636, "bond_order": 0.59, "charge": -0.6, "hydrogen_bonds_accepted": 0}, {"atoms": "Si2–F4", "group": "F", "length_ang": 1.687, "bond_order": 0.54, "charge": -0.63, "hydrogen_bonds_accepted": 0}, {"atoms": "Si2–O9", "group": "OH", "length_ang": 1.664, "bond_order": 0.7, "charge": -0.89, "hydrogen_bonds_accepted": 1}, {"atoms": "Si2–O11", "group": "OH", "length_ang": 1.67, "bond_order": 0.69, "charge": -0.89, "hydrogen_bonds_accepted": 1}]}], "barrier": {"at_25_C_kJ_per_mol": {"ωB97M-V": 35.9, "PBE0-D3(BJ)": 37.4, "r²SCAN-D4": 37.1, "LC-ωPBE-D3(BJ)": 38.6, "ωB97M-V in C-PCM": 31.3}, "range_over_the_methods_kJ_per_mol": 7.3, "that_range_as_percent_of_ωB97M-V's_barrier": 20, "by_ωB97M-V_it_runs": "from the separate reactants to saddle 1", "its_parts_by_ωB97M-V_kJ_per_mol": {"energy_in_a_vacuum": -71.0, "the_continuum": 33.9, "zero_point_energy": 15.3, "thermal_enthalpy": -2.6, "minus_T_times_entropy": 60.4}, "the_same_rise_by_the_structures'_B3LYP-D4_kJ_per_mol": 40.1}, "rates": [{"celsius": 25, "barrier_by_ωB97M-V_kJ_per_mol": 35.9, "log10_of_the_rate_per_second_with_1_mol_per_L_of_etchant": {"ωB97M-V": 6.5, "PBE0-D3(BJ)": 6.2, "r²SCAN-D4": 6.3, "LC-ωPBE-D3(BJ)": 6.0, "ωB97M-V in C-PCM": 7.3}, "log10_of_the_dilute_rate_constant_from_the_separate_reactants_by_ωB97M-V_L_per_mol_s": 6.5}, {"celsius": 80, "barrier_by_ωB97M-V_kJ_per_mol": 46.7, "log10_of_the_rate_per_second_with_1_mol_per_L_of_etchant": {"ωB97M-V": 6.0, "PBE0-D3(BJ)": 5.7, "r²SCAN-D4": 5.8, "LC-ωPBE-D3(BJ)": 5.6, "ωB97M-V in C-PCM": 6.7}}, {"celsius": 160, "barrier_by_ωB97M-V_kJ_per_mol": 62.2, "log10_of_the_rate_per_second_with_1_mol_per_L_of_etchant": {"ωB97M-V": 5.5, "PBE0-D3(BJ)": 5.3, "r²SCAN-D4": 5.3, "LC-ωPBE-D3(BJ)": 5.1, "ωB97M-V in C-PCM": 6.1}}], "other_minima": [{"point": "intermediate 4", "what": "an adduct", "molecules": "Si₃H₁₃N₂O₂F₂⁺ + 2 H₂O", "free_energy_at_25_C_kJ_per_mol": {"ωB97M-V": -6.0, "PBE0-D3(BJ)": 1.0, "r²SCAN-D4": -8.6, "LC-ωPBE-D3(BJ)": -6.1, "ωB97M-V in C-PCM": -4.4}, "energy_without_thermal_terms_by_ωB97M-V_kJ_per_mol": -95.3, "centre": "Si2", "centre's_charge": 1.87, "centre's_neighbours": [{"atoms": "Si2–N5", "group": "N(Si)(Si), which leaves", "length_ang": 1.785, "bond_order": 0.66, "charge": -1.33, "hydrogen_bonds_accepted": 0}, {"atoms": "Si2–N1", "group": "NH₃", "length_ang": 1.921, "bond_order": 0.47, "charge": -0.76, "hydrogen_bonds_accepted": 0, "angle_from_the_leaving_atom": 95}, {"atoms": "Si2–F3", "group": "F", "length_ang": 1.673, "bond_order": 0.52, "charge": -0.61, "hydrogen_bonds_accepted": 0, "angle_from_the_leaving_atom": 95}, {"atoms": "Si2–F4", "group": "F", "length_ang": 1.675, "bond_order": 0.52, "charge": -0.61, "hydrogen_bonds_accepted": 0, "angle_from_the_leaving_atom": 95}, {"atoms": "Si2–O10", "group": "OH₂", "length_ang": 1.877, "bond_order": 0.43, "charge": -0.69, "hydrogen_bonds_accepted": 0, "angle_from_the_leaving_atom": 178}, {"atoms": "Si2–O11", "group": "OH₂", "length_ang": 1.898, "bond_order": 0.41, "charge": -0.68, "hydrogen_bonds_accepted": 0, "angle_from_the_leaving_atom": 93}]}], "net_reaction": {"about": "That bond's reaction with the neutral reagent, between separate molecules in the continuum with no explicit water, each at 1 mol/L but for water, which is pure. Against eight measured equilibria, ωB97M-V's net reactions are 28 kJ/mol (109%) too favourable for the four in which HF replaces a borate's OH, and 6 (47%) off on average for the rest.", "smiles": "N[Si](F)(F)N([SiH3])[SiH3] + O >> N[Si](O)(F)F + [SiH3]N[SiH3]", "free_energy_at_25_C_kJ_per_mol": {"ωB97M-V": -40.7, "PBE0-D3(BJ)": -38.1, "r²SCAN-D4": -44.2, "LC-ωPBE-D3(BJ)": -35.8, "CCSD(T)": -40.6, "ωB97M-V in C-PCM": -44.8}, "energy_without_thermal_terms_by_ωB97M-V_kJ_per_mol": -18.5}, "other_saddles_or_held_points": {"about": "These are the structures' own B3LYP-D4 energies, with no thermal terms, above the reactants' complex. None is on the paths above.", "list": [{"between": ["the products' complex", "an adduct"], "is_a_saddle": true, "energy_kJ_per_mol": -27.9, "changing_bonds_ang": ["Si–N 2.62"]}, {"between": ["intermediate 3", "an adduct"], "is_a_saddle": true, "energy_kJ_per_mol": -16.0, "changing_bonds_ang": ["Si–O 2.75"]}, {"between": ["intermediate 4", "intermediate 1"], "is_a_saddle": true, "energy_kJ_per_mol": -15.2, "changing_bonds_ang": ["Si–O 2.93"]}, {"between": ["intermediate 4", "intermediate 2"], "is_a_saddle": true, "energy_kJ_per_mol": -9.5, "changing_bonds_ang": ["Si–O 2.65", "O–H 1.42", "O–H 1.07"]}, {"between": ["an adduct", "an adduct"], "is_a_saddle": true, "energy_kJ_per_mol": 1.8, "changing_bonds_ang": ["N–H 1.49", "O–H 1.10", "O–H 1.05", "O–H 1.48"]}, {"between": ["intermediate 4", "an adduct"], "is_a_saddle": true, "energy_kJ_per_mol": 14.0, "changing_bonds_ang": ["N–H 1.61", "O–H 1.06", "O–H 1.07", "O–H 1.42"]}, {"between": ["intermediate 2", "an adduct"], "is_a_saddle": true, "energy_kJ_per_mol": 20.5, "changing_bonds_ang": ["Si–O 2.06", "N–H 1.42", "O–H 1.15", "O–H 1.03", "O–H 1.51"]}]}, "starts_in_the_search": 10616, "series": ["Si–N(SiH₃)₂, with NH₂ or F on the centre, in which what changes is the number of F groups on the centre", "Si(NH₂)F₂–N(SiH₃)₂ with each etchant"], "structures_ang": {"the separate cluster": ["N 1.735 1.471 -0.707", "Si 0.326 1.342 0.193", "F 0.452 1.795 1.737", "F -0.692 2.445 -0.391", "N -0.315 -0.230 0.157", "Si -1.493 -0.810 1.329", "Si 0.149 -1.332 -1.137", "H 2.007 2.350 -1.144", "H 2.539 0.867 -0.544", "H -1.907 0.328 2.180", "H -2.674 -1.357 0.619", "H -0.908 -1.881 2.170", "H 1.595 -1.646 -1.083", "H -0.629 -2.575 -0.913", "H -0.184 -0.768 -2.466"], "the reactants' complex": ["N 2.146 -0.042 -0.134", "Si 1.592 1.044 1.155", "F 2.386 0.587 2.456", "F 2.142 2.478 0.744", "N -0.062 0.990 1.390", "Si -0.781 0.015 2.690", "Si -1.200 1.913 0.388", "O 1.094 0.721 -2.535", "O -1.460 -2.231 -0.554", "O 1.101 -2.522 0.296", "O -1.390 -0.470 -2.711", "H 1.760 0.255 -1.085", "H 1.790 -1.037 0.031", "H -0.807 0.784 3.955", "H 0.011 -1.221 2.860", "H -2.163 -0.291 2.257", "H -1.997 2.798 1.268", "H -2.102 0.982 -0.321", "H -0.405 2.706 -0.573", "H 3.171 -0.091 -0.226", "H 0.189 0.337 -2.626", "H 0.147 -2.430 0.038", "H -2.103 -1.885 0.084", "H -1.528 -0.925 -3.557", "H 1.091 -2.732 1.243", "H 0.968 1.682 -2.576", "H -1.474 -1.592 -1.304", "H -2.115 0.174 -2.652"], "saddle 1": ["N 2.249 -0.455 0.011", "Si 1.675 1.140 0.607", "F 2.435 1.167 2.024", "F 2.407 2.282 -0.221", "N 0.038 1.326 0.904", "Si -1.103 2.146 -0.176", "Si -0.668 0.809 2.447", "O 0.810 0.853 -1.871", "O 0.594 -2.418 0.885", "O -0.741 -1.229 -2.620", "O -1.901 -1.945 -0.206", "H 2.237 -0.477 -1.018", "H 3.202 -0.683 0.327", "H -0.436 3.206 -0.955", "H -2.077 2.779 0.752", "H -1.852 1.205 -1.032", "H -2.012 0.260 2.153", "H 0.195 -0.235 3.036", "H -0.795 1.953 3.378", "H 0.218 0.135 -2.217", "H 1.612 -1.252 0.341", "H 0.929 1.489 -2.590", "H -0.314 -2.282 0.523", "H 0.861 -3.300 0.582", "H -1.230 -1.480 -1.802", "H -1.428 -1.016 -3.270", "H -2.482 -2.723 -0.227", "H -2.423 -1.254 0.234"], "intermediate 1": ["N -2.683 0.351 0.981", "Si -0.890 -0.101 0.694", "F -1.448 -1.403 -0.221", "F -0.492 1.360 1.436", "N -0.109 -1.081 1.875", "Si -0.237 -2.829 1.766", "Si 0.807 -0.313 3.162", "O 1.670 1.641 -3.738", "O 1.160 2.567 -1.188", "O 0.091 -0.498 -3.005", "O -0.140 0.487 -0.721", "H -3.303 -0.468 0.988", "H -3.039 0.970 0.238", "H 0.411 -3.366 0.546", "H -1.648 -3.281 1.807", "H 0.459 -3.401 2.944", "H -0.058 0.481 4.067", "H 1.441 -1.389 3.961", "H 1.884 0.556 2.631", "H 1.346 2.189 -4.471", "H 2.595 1.446 -3.961", "H 0.690 0.187 -3.392", "H 1.444 2.348 -2.110", "H 1.978 2.655 -0.672", "H 0.587 -1.332 -3.033", "H -0.090 -0.020 -1.640", "H -2.825 0.859 1.863", "H 0.397 1.385 -0.806"], "saddle 2": ["N 0.556 1.739 2.107", "Si -0.145 0.490 0.899", "F -1.008 1.769 0.215", "F 0.942 -0.624 1.556", "N -1.548 -0.386 1.380", "Si -1.363 -1.969 2.117", "Si -3.136 0.315 1.115", "O 2.086 -0.209 -3.865", "O 0.638 0.303 -0.600", "O 2.474 -1.393 -1.319", "O 0.303 1.385 -2.738", "H 0.888 1.306 2.977", "H -0.124 2.467 2.360", "H -2.721 -2.530 2.314", "H -0.700 -1.900 3.441", "H -0.609 -2.900 1.244", "H -3.447 0.477 -0.325", "H -3.279 1.624 1.794", "H -4.135 -0.612 1.697", "H 2.354 -0.676 -3.043", "H 1.365 2.237 1.710", "H 2.894 0.212 -4.196", "H 0.953 0.849 -3.286", "H 1.355 -0.390 -0.759", "H 2.236 -2.332 -1.238", "H 3.338 -1.311 -0.883", "H -0.579 1.212 -3.106", "H 0.413 0.846 -1.567"], "intermediate 2": ["N 1.027 -0.920 0.966", "Si 0.313 0.648 0.247", "F -1.118 -0.260 -0.021", "F 1.839 1.364 0.489", "N -0.491 1.759 1.299", "Si 0.439 3.027 2.078", "Si -2.218 1.605 1.565", "O 1.907 -2.657 -1.253", "O -2.068 -1.957 -1.988", "O 0.465 0.809 -1.422", "O 0.272 -1.373 -2.815", "H 1.376 -1.554 0.217", "H 1.822 -0.744 1.591", "H -0.500 3.822 2.906", "H 1.068 3.950 1.103", "H 1.484 2.486 2.980", "H -2.633 2.718 2.453", "H -2.575 0.334 2.241", "H -2.995 1.722 0.308", "H 0.332 -1.462 1.491", "H 2.846 -2.584 -1.493", "H 1.747 -3.607 -1.131", "H -2.211 -2.877 -1.710", "H -1.958 -1.447 -1.161", "H 1.240 1.320 -1.706", "H 0.338 -0.463 -2.365", "H 0.926 -1.953 -2.297", "H -0.674 -1.708 -2.571"], "saddle 3": ["N -0.923 -0.920 1.395", "Si -0.473 -1.673 -0.346", "F -2.020 -2.197 -0.368", "F -0.170 -2.486 -1.787", "N -0.234 -0.047 -1.098", "Si -1.755 0.839 -1.517", "Si 0.936 -0.058 -2.492", "O 0.819 -2.362 0.429", "O 1.081 1.460 0.449", "O 2.600 -0.427 1.563", "O -0.657 2.485 2.185", "H -0.144 -0.426 1.845", "H -1.181 -1.682 2.033", "H -1.333 2.113 -2.134", "H -2.539 0.022 -2.464", "H -2.495 1.065 -0.258", "H 2.086 -0.902 -2.121", "H 1.357 1.351 -2.646", "H 0.254 -0.514 -3.718", "H -1.545 2.398 1.802", "H -1.721 -0.276 1.393", "H 1.356 -2.966 -0.108", "H 0.473 1.882 1.124", "H 0.388 0.712 -0.284", "H 2.617 -0.468 2.532", "H 1.701 0.852 0.948", "H 2.078 -1.208 1.282", "H -0.556 3.434 2.362"], "intermediate 3": ["N 2.018 0.231 -2.557", "Si 1.015 0.435 -0.940", "F 1.899 1.770 -0.630", "F 1.636 -0.998 -0.446", "N 0.214 0.637 0.822", "Si -0.403 2.319 1.157", "Si 1.256 0.021 2.189", "O -1.898 -1.301 0.992", "O -2.785 0.576 -0.747", "O -0.310 -3.258 -0.043", "O -0.358 0.490 -1.786", "H 1.733 -0.604 -3.081", "H 3.028 0.145 -2.393", "H -1.556 2.171 2.067", "H -0.786 2.945 -0.121", "H 0.703 3.046 1.810", "H 0.737 0.660 3.419", "H 1.108 -1.442 2.255", "H 2.641 0.448 1.922", "H 1.891 1.028 -3.191", "H -1.397 -2.079 0.639", "H -2.705 -0.185 -0.125", "H 0.496 -2.760 -0.258", "H -3.467 0.325 -1.389", "H -0.616 -3.611 -0.894", "H -2.203 -1.549 1.877", "H -0.612 -0.008 0.849", "H -1.280 0.549 -1.397"], "saddle 4": ["N 2.292 1.985 0.242", "Si 1.343 0.428 0.238", "F 2.489 -0.619 0.561", "F 0.918 0.455 -1.294", "N -0.020 -1.861 -0.085", "Si -0.573 -2.336 1.510", "Si 0.913 -2.949 -1.087", "O -1.886 1.784 0.532", "O -2.304 -0.211 -1.260", "O 0.266 0.648 1.382", "O 0.091 3.675 -0.220", "H 2.738 2.186 1.147", "H 3.029 2.040 -0.474", "H -1.003 -3.761 1.520", "H -1.725 -1.492 1.890", "H 0.529 -2.198 2.489", "H 1.826 -3.693 -0.186", "H 0.052 -3.923 -1.808", "H 1.698 -2.189 -2.087", "H 1.606 2.763 0.054", "H -3.164 -0.662 -1.256", "H -2.172 0.062 -2.182", "H -2.184 1.114 -0.136", "H -0.772 -1.379 -0.601", "H -0.627 1.080 1.167", "H -0.006 3.957 -1.142", "H -2.641 1.953 1.116", "H -0.711 3.142 -0.029"], "the products' complex": ["N 0.289 -2.179 0.672", "Si -0.703 -2.203 -0.989", "F -1.040 -3.770 -0.661", "F -1.587 -2.277 -2.423", "N -0.711 1.444 0.588", "Si -0.521 2.412 -0.949", "Si -1.614 2.144 2.010", "O 2.831 -0.166 -1.109", "O 0.724 -1.845 -1.767", "O 1.744 0.452 1.274", "O -1.692 -1.031 -0.329", "H 0.732 -1.276 0.900", "H 1.043 -2.873 0.666", "H 0.119 1.506 -1.919", "H 0.324 3.569 -0.599", "H -1.881 2.814 -1.355", "H -1.483 1.160 3.101", "H -3.009 2.322 1.566", "H -0.956 3.428 2.318", "H 2.126 -0.807 -1.356", "H 2.276 0.297 0.449", "H 2.334 0.880 1.912", "H 0.655 -1.790 -2.733", "H 3.650 -0.684 -1.088", "H 0.263 1.152 0.907", "H -1.149 0.523 0.326", "H -0.312 -2.414 1.468", "H -2.452 -0.789 -0.882"], "intermediate 4": ["N -0.179 1.243 2.120", "Si 0.304 0.457 0.436", "F -0.771 -0.796 0.712", "F 1.577 1.534 0.278", "N -0.836 1.441 -0.521", "Si -2.390 0.777 -0.923", "Si -0.384 3.046 -1.007", "O 1.192 -3.136 1.347", "O 0.457 -3.016 -1.319", "O 1.526 -0.609 1.382", "O 0.956 -0.458 -1.095", "H 0.277 0.795 2.921", "H 0.064 2.239 2.165", "H -3.245 0.544 0.272", "H -3.106 1.735 -1.802", "H -2.280 -0.509 -1.660", "H 0.021 3.885 0.151", "H -1.553 3.700 -1.645", "H 0.730 3.063 -1.991", "H -1.189 1.183 2.285", "H 2.008 -3.641 1.498", "H -0.470 -3.228 -1.523", "H 0.955 -3.286 0.403", "H 0.982 -3.471 -1.998", "H 2.465 -0.397 1.256", "H 1.417 -1.636 1.396", "H 0.742 -1.441 -1.205", "H 0.729 -0.020 -1.933"]}, "run_times": ["search by a learned potential (OrbMol-v2) plus a model of solvation (28 atoms): 917 s on 32 vCPUs (AMD EPYC).", "convergence of saddles, with the descents to their ends, by B3LYP-D4 in C-PCM water, in PySCF, 13 runs (28 atoms): 368 to 1,079 s each on 8 vCPUs (AMD EPYC).", "relaxation of the lowest candidates by B3LYP-D4 in C-PCM water, in PySCF, 7 runs (28 atoms): 49 to 715 s each on 8 vCPUs (AMD EPYC, Intel Xeon).", "vibrations by B3LYP-D4 in C-PCM water, in PySCF, 10 runs (28 atoms): 447 to 646 s each on 32 vCPUs (AMD EPYC, Intel Xeon).", "search by a learned potential (OrbMol-v2) plus a model of solvation, 2 runs (13 to 15 atoms): 185 to 310 s each on 16 vCPUs (AMD EPYC).", "relaxation of the lowest candidates by B3LYP-D4 in C-PCM water, in PySCF, 5 runs (3 to 15 atoms): 17 to 172 s each on 4 vCPUs (AMD EPYC).", "vibrations by B3LYP-D4 in C-PCM water, in PySCF (15 atoms): 190 s on 16 vCPUs (AMD EPYC).", "vibrations by B3LYP-D4 in C-PCM water, in PySCF, 4 runs (3 to 13 atoms): 7 to 149 s each on 4 vCPUs (AMD EPYC, Intel Xeon).", "search by a learned potential (OrbMol-v2) plus a model of solvation, 3 runs (3 to 10 atoms): 10 to 170 s each on 4 vCPUs (AMD EPYC).", "def2-TZVPD single points in PySCF, in four functionals in SMD water, and in ωB97M-V also in C-PCM and a vacuum, 15 runs (3 to 28 atoms): 18 to 1,094 s each on 4 vCPUs (AMD EPYC, Intel Xeon)."]}